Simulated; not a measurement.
{"property": "capture of carriers at a defect's level", "host": "crystalline InGaZnO₄, with Ga and Zn ordered in rows", "formula": "InGaZnO4", "space_group": "P2/m", "defect": "Al on a site of Zn next to N on a site of O", "symbol": "Al_Zn–N_O", "level": "(+1/0)", "lies_on": "site 3 of O's 4 kinds (2 Ga and 2 Zn at a mean 2.03 Å in the crystal)", "method": "Every value is calculated by DFT, and not measured, in our plane-wave PAW DFT code. Each is under its method's name: the screened hybrid HSE06; DD-r²SCAN, which is r²SCAN with a share of 1/ε∞ = 0.247 of unscreened exact exchange; the middle-range hybrid HISS; or plain r²SCAN, whose gap is too narrow. The cell has 168 sites, on r²SCAN's lattice, with one mean-value k-point and smooth cutoffs centred on 510 eV (HSE06 and HISS) and 540 eV (DD-r²SCAN and r²SCAN). Each charge's start came from a search of many sites, shapes and spins in r²SCAN and HSE06, on an earlier build. HSE06 relaxed those starts. To find two states that a downhill path joins, one charge's structure is then given the other charge and relaxed. Each method relaxed both states at those spins, and followed each along the line through the minima, with closed shells kept unpolarised. Lower electronic states were searched for at both minima's structures, and not at the other points. The points take a looser SCF tolerance than the default, which moved a test's energy by under 0.2 meV. Where the carrier leaves its orbital on the defect, the difference of the two curves is extended as a straight line. Levels have Kumagai and Oba's correction (Phys. Rev. B 89, 195205), and count from that method's own band edges. The ions beyond the cell are added, as a second vibration that a point charge displaces, to the relaxation energies, Huang–Rhys factors, light, barriers and cross-sections. Cross-sections follow Alkauskas, Yan and Van de Walle (Phys. Rev. B 90, 075202), on each method's anharmonic curves. All take HSE06's electron–phonon coupling with the bands within 26 meV of the edge, uncorrected for the cell's charge, and a point charge's Sommerfeld factor at HSE06's harmonic mean mass. That analysis is by our own code. There is no spin–orbit coupling, dispersion term, vibrational entropy or narrowing of the gap by vibrations.", "lab_check": {"result": "This kind missed most of the marks that were set before it was compared with measurements. Only its levels passed. The figures are HSE06's, mostly for Si, Ge and GaN, and no gate oxide or silicon nitride was checked.", "levels": "Passed in HSE06 and DD-r²SCAN, and missed in the other two. 55 of 57 were found, and missed by 0.13 eV on average (10% of the gap), and by up to 0.67. DD-r²SCAN's missed by 0.13, HISS's by 0.18 and r²SCAN's by 0.28. Differences within a host missed by 0.14 eV, which is 90% of their mean size, though those over 0.2 eV had the right sign in 93% of pairs. The only three in oxides (Ga₂O₃ and ZnO) were all about 0.4 eV too shallow (34 to 71% of their depth). HSE06's gaps of GaN and AlN are 8% too narrow, and the other hybrids' 5 to 16% too wide. Oxides' gaps may be further off.", "relaxation_energies": "Missed. 20 were too large by 0.17 eV on average (53% of the measured mean), as an offset and not a factor, and the other hybrids' were larger still. In GaN about 0.07 eV of that comes from how the measured ones are defined. Changes within a host were good to 28%, and those over 0.1 eV had the right sign in 96% of pairs. Ten phonon energies were 37% too low, largely as they leave out the ions beyond the cell.", "light": "Missed. All 16 energies were too low, by 0.45 eV on average (17%; DD-r²SCAN's missed by 12% and HISS's by 11%) and by up to 1.3 in ZnO, though changes over 0.2 eV within a host all had the right sign. Ten widths in GaN were within 11% on average, but their order was unreliable.", "cross_sections": "Missed badly. 30 of 44 got a value. The 16 that release under three times their relaxation energy were off by a median factor of 10, and by up to 10⁵. The other 14 were off by a median factor of about 6,000, and by up to 10¹⁰ or more, nearly all too low, as were all 7 at attractive centres.", "barriers": "Missed. The cross-sections' own had a value for only 11, which missed by 0.02 eV on average, or as much as their size. Of the 16 classical barriers on the curves, 8 were under 0.1 eV, and the rest were 0.12 to 2.3 eV. So a high barrier or a small cross-section here doesn't show that the real capture is slow."}, "known_error": "A random sample, of 69 levels of 25 defects, was repeated in HSE06 in a cell about twice as large, at one k-point. In gaps over 2 eV the levels moved by 0.3% of the gap on average, the relaxation energies by 1.5% of their mean and the barriers by 5% of theirs. In narrower gaps those were 1.3%, 7% and 27%, the last mostly in a few cases. Cross-sections typically moved under twofold, but at worst by over 10⁵ (in Ge). By the later, fuller set of those repeats, about one in nine distances between the minima, and one in seven Huang–Rhys factors, moved by 10% or more. Searching 26 crossings in all coordinates changed their barriers by about 20% of their mean, and lowered 5 by over 0.1 eV. In a small cell, VASP's HSE06 repeated 172 sums of the two relaxation energies to 0.3% of their mean in the wider gaps, and to 0.5% in the narrower. In one more it ended in another electronic state, and was 55% higher. A barrier that rests on an extended curve is rough. Searching 61 defects again, with three times the random moves, found a lower state at 7 of their 183 stable charges (4%).", "definitions": "Q is the mass-weighted distance along the straight line from the higher charge's minimum (x = 0) to the lower's (x = 1). A charge's relaxation energy is its energy at the other's structure above its own minimum. Its phonon energy is from the cell's curvature along Q about that minimum, and its Huang–Rhys factor counts the phonons in its relaxation. A barrier on the curves is the least classical energy at which the two states meet, with the carrier at its band's edge. Tunnelling or a crossing off the line can make a real activation energy far lower, and a repulsive centre's field adds to it. Marcus's is (released − λ)²/4λ, for the mean relaxation energy λ, where the two are within twofold. A capture is inverted if it releases more than the final charge's relaxation energy. Light's energies are vertical ones, between the level and that band's edge. They're given where they lie in the gap and both charges keep the carrier on the defect, and don't show that it glows. A width is at half height, for a Gaussian. It takes one vibration along the line for all those in the cell, and so is narrower than they would give wherever soft and stiff ones both take part. A cross-section is for direct capture by many phonons alone, into one final structure, and is the coefficient over √(3kT/m), with the density-of-states mass. It leaves out capture through excited or hydrogen-like states, other vibrations, Auger capture and light, so a real one can be far larger. The carrier is taken to be in its band, though many oxides trap holes by themselves. A host's atom between the sites, with an empty site beside it, has sometimes just swung aside by about 1 Å, with its bonds whole. A small v is a vacancy.", "notes_with_values_in_HSE06_unless_they_name_another_method": ["Some of these results are doubtful; see the notes after them."], "band_gap_eV": {"HSE06": 3.02, "DD-r²SCAN": 4.08, "HISS": 4.04, "r²SCAN": 1.79}, "level_above_valence_band_eV": {"HSE06": 1.27, "DD-r²SCAN": 2.03, "HISS": 1.96, "r²SCAN": 0.43}, "distance_between_the_minima_u½Å": {"HSE06": 4.23, "DD-r²SCAN": 4.35, "HISS": 4.4, "r²SCAN": 4.16}, "longest_move_of_an_atom_Å": {"HSE06": 0.36, "DD-r²SCAN": 0.37, "HISS": 0.37, "r²SCAN": 0.36}, "part_of_each_relaxation_energy_from_ions_beyond_the_cell_eV": 0.26, "states": [{"charge": 1, "net_spin_μB": 1, "structure_in_HSE06": "One N lies on a 4-fold site of O, with 2 Ga at 1.91 Å and 1 Zn at 1.97 Å. One Al lies on a 5-fold site of Zn, with 4 O at 1.77 to 1.81 Å. Those two atoms are 2.67 Å apart.", "relaxation_is_a_rough_one_from_an_extended_curve_in": "r²SCAN", "relaxation_energy_eV": {"HSE06": 1.34, "DD-r²SCAN": 1.57, "HISS": 1.68, "r²SCAN": 1.21}, "phonon_energy_meV": {"HSE06": 26, "DD-r²SCAN": 27, "HISS": 27, "r²SCAN": 24}, "Huang_Rhys_factor": {"HSE06": 45.0, "DD-r²SCAN": 52.0, "HISS": 55.0, "r²SCAN": 43.0}}, {"charge": 0, "net_spin_μB": 0, "structure_in_HSE06": "One N lies on a 4-fold site of O, with 2 Ga at 1.89 Å, 1 Zn at 1.96 Å and 1 Al at 2.00 Å. One Al lies on a 5-fold site of Zn, with 4 O at 1.82 to 1.94 Å and 1 N at 2.00 Å. Those two atoms are 2.00 Å apart.", "relaxation_energy_eV": {"HSE06": 1.63, "DD-r²SCAN": 1.68, "HISS": 1.74, "r²SCAN": 1.48}, "phonon_energy_meV": {"HSE06": 35, "DD-r²SCAN": 35, "HISS": 35, "r²SCAN": 34}, "Huang_Rhys_factor": {"HSE06": 42.0, "DD-r²SCAN": 44.0, "HISS": 45.0, "r²SCAN": 39.0}}], "electron_capture": {"reaction": "Al_Zn–N_O(+1) + e⁻ → Al_Zn–N_O(0)", "centre": "attractive", "energy_released_eV": {"HSE06": 1.74, "DD-r²SCAN": 2.05, "HISS": 2.08, "r²SCAN": 1.36}, "barrier_on_the_curves_eV": {"HSE06": 0.0, "DD-r²SCAN": 0.04, "HISS": 0.03, "r²SCAN": 0.0}, "Marcus's_barrier_eV": {"HSE06": 0.01, "DD-r²SCAN": 0.03, "HISS": 0.02, "r²SCAN": 0.0}, "emitted_light_eV": {"HSE06": 0.12, "DD-r²SCAN": 0.37, "HISS": 0.35}, "absorbed_light_that_frees_the_carrier_eV": {"DD-r²SCAN": 3.62, "HISS": 3.76}, "doubts_on_the_cross_section": "The coupling was taken at a minimum beyond the stretch over which the curves follow one orbital, so it may be another orbital's.", "direct_multiphonon_cross_section_at_300_K_cm²": {"HSE06": 1.4e-14, "DD-r²SCAN": 6.2e-15, "HISS": 7.1e-15, "r²SCAN": 1.3e-14}, "its_range_among_the_hybrids_in_decades": 0.4, "in_HSE06": {"coupling_eV_per_u½Å": 0.0098, "coupling_taken_at": "Al_Zn–N_O(0)", "Sommerfeld_factor_at_300_K": 6.9, "coefficient_at_300_K_cm³_per_s": 3.3e-07, "cross_section_cm²": {"150 K": 3e-14, "450 K": 8.5e-15}, "its_activation_energy_near_300_K_eV": -0.03}}, "hole_capture": {"reaction": "Al_Zn–N_O(0) + h⁺ → Al_Zn–N_O(+1)", "centre": "neutral", "energy_released_eV": {"HSE06": 1.27, "DD-r²SCAN": 2.03, "HISS": 1.96, "r²SCAN": 0.43}, "barrier_rests_on_an_extended_curve_in": "HSE06 and r²SCAN", "barrier_on_the_curves_eV": {"HSE06": 0.01, "DD-r²SCAN": 0.09, "HISS": 0.03}, "Marcus's_barrier_eV": {"HSE06": 0.01, "DD-r²SCAN": 0.03, "HISS": 0.01, "r²SCAN": 0.15}, "emitted_light_eV": {"DD-r²SCAN": 0.46, "HISS": 0.28}, "absorbed_light_that_frees_the_carrier_eV": {"HSE06": 2.9, "DD-r²SCAN": 3.71, "HISS": 3.7}, "doubts_on_the_cross_section": "A value over 2.1e-14 cm² passes what s-wave scattering allows at 300 K, so it only shows that the capture is very fast.", "direct_multiphonon_cross_section_at_300_K_cm²": {"HSE06": 6e-14, "DD-r²SCAN": 8.9e-15, "HISS": 4e-14, "r²SCAN": 1.2e-16}, "its_range_among_the_hybrids_in_decades": 0.8, "in_HSE06": {"coupling_eV_per_u½Å": 0.033, "coupling_taken_at": "Al_Zn–N_O(+1)", "Sommerfeld_factor_at_300_K": 1.0, "coefficient_at_300_K_cm³_per_s": 4.9e-07, "cross_section_cm²": {"150 K": 9.5e-14, "450 K": 4.4e-14}, "its_activation_energy_near_300_K_eV": -0.02}}, "agreement_between_methods": {"the_level_lies": {"in the gap's lower half": "HSE06, DD-r²SCAN, HISS and r²SCAN"}, "the_lower_barrier_on_the_curves_is": {"neither, within 0.05 eV or both too high": "HSE06 and HISS", "the electron's": "DD-r²SCAN and r²SCAN"}, "the_electron's_capture_is": {"inverted": "HSE06, DD-r²SCAN and HISS", "not inverted": "r²SCAN"}, "the_hole's_capture_is": {"not inverted": "HSE06 and r²SCAN", "inverted": "DD-r²SCAN and HISS"}, "range_of_λ_among_the_hybrids_as_percent_of_its_mean": 14}, "atoms_in_HSE06": {"orbital_that_takes_the_carrier": "By Löwdin's projections at x = 0.5 and one k-point, which can make like atoms differ, it has 66% on N1 (mostly p), 5% on O2 (mostly p) and 5% on O3 (mostly p), and 1% on the half of the atoms that is furthest from the defect.", "bonds_and_near_distances_that_change_most_Å_from_+1_to_0": ["N1–Al1 2.673 → 1.996", "O1–Al1 1.769 → 1.945", "Zn2–O6 2.315 → 2.394", "O4–Al1 1.813 → 1.884", "Ga4–O7 2.138 → 2.192", "Ga3–O3 1.923 → 1.873"], "columns": "atom | place at x = 0, in Å from the defect's middle | move to x = 1, in Å | moments at x = 0 and 1, in μB | Bader charges likewise", "nearest_atoms": ["N1 | 0.04 0.02 1.34 | -0.01 0.00 -0.36 | 0.75 0.00 | -1.21 -1.77", "Al1 | -0.04 -0.02 -1.34 | 0.03 0.02 0.31 | 0.02 0.00 | 2.56 2.56", "O1 | -0.06 -0.04 -3.10 | -0.01 -0.01 0.14 | 0.00 0.00 | -1.47 -1.41", "O2 | 0.03 1.70 -0.90 | 0.01 0.11 -0.16 | 0.03 0.00 | -1.49 -1.49", "O3 | 1.49 -0.83 -0.90 | 0.10 -0.05 -0.15 | 0.03 0.00 | -1.49 -1.49", "O4 | -1.57 -0.91 -0.95 | -0.07 -0.04 -0.05 | 0.01 0.00 | -1.49 -1.47", "Ga1 | 0.00 1.91 1.59 | -0.01 -0.10 -0.04 | 0.02 0.00 | 1.92 1.88", "Ga2 | 1.66 -0.96 1.58 | -0.09 0.04 -0.04 | 0.02 0.00 | 1.92 1.88", "Zn1 | -1.66 -0.95 1.56 | 0.06 0.04 -0.02 | 0.03 0.00 | 1.31 1.28", "O5 | -1.63 -0.94 3.54 | 0.00 0.00 -0.01 | 0.02 0.00 | -1.30 -1.31", "Ga3 | 3.22 -0.02 -1.04 | 0.03 0.00 -0.01 | 0.00 0.00 | 2.00 2.00", "Zn2 | 1.61 0.94 -7.10 | -0.01 -0.01 0.07 | 0.00 0.00 | 1.36 1.35", "Ga4 | -1.70 0.93 -7.19 | 0.01 0.00 0.05 | 0.00 0.00 | 1.99 1.99", "O6 | 1.53 0.90 -9.42 | 0.00 0.00 -0.01 | 0.00 0.00 | -1.34 -1.34", "O7 | -1.68 0.94 -9.33 | 0.00 0.00 -0.01 | 0.00 0.00 | -1.33 -1.34"]}, "curves_in_HSE06": {"columns": "x | Q in u½Å | the cell's energy in eV above its own minimum, of Al_Zn–N_O(+1) | of Al_Zn–N_O(0). Brackets mark a point that the curve leaves out, as one charge's electrons are changing their state there or before it, and a dash one that wasn't obtained.", "points": ["-1.18 | -5.01 | 2.617 | 5.407", "-0.89 | -3.78 | 1.418 | 4.049", "-0.61 | -2.57 | 0.621 | 2.991", "-0.32 | -1.37 | 0.165 | 2.144", "0.00 | 0.00 | 0.000 | 1.366", "0.25 | 1.06 | 0.086 | 0.864", "0.50 | 2.12 | 0.323 | 0.444", "0.75 | 3.18 | 0.671 | 0.132", "1.00 | 4.23 | (1.077) | 0.000", "1.27 | 5.38 | (1.607) | 0.243", "1.41 | 5.97 | – | 0.644", "1.57 | 6.63 | – | 1.463", "1.70 | 7.22 | – | 2.677"]}, "host_crystal": {"primitive_cell_Å": ["6.6346 0.0248 0.0275", "-1.6479 2.8543 0.0000", "1.6985 0.9806 8.6074"], "supercell_matrix": [[-2, -3, 1], [0, 3, -1], [-1, -3, -1]], "nearest_image_Å": 13.2, "means_over_directions_in_r²SCAN": {"optical_permittivity": 4.05, "static_permittivity": 11.9, "mean_longitudinal_optical_phonon_meV": 70}, "masses_of_one_band_and_valley_in_HSE06": {"electron": {"density_of_states": 0.25, "harmonic_mean": 0.25}, "hole": {"density_of_states": 2.1, "harmonic_mean": 1.7}}}, "notes_on_the_results": {"notes_with_values_in_HSE06_unless_they_name_another_method": ["This Al_Zn–N_O(+1) lies 0.08 eV above the lowest that was found at that charge, and so is metastable. The level between the two charges' lowest states is at 1.36 eV from the valence band's edge.", "In HSE06 the carrier changes its orbital on the defect between the minima. The curves keep to one orbital, so barriers beyond that change are less sure."]}, "run_times": ["HSE06 relaxation and search for lower electronic states in our DFT code, 4 runs (168 atoms): 23 to 34 s each on one H100.", "HSE06 in our DFT code: both charges' relaxations, the points of both curves, and the searches for lower electronic states (168 atoms): 205 s on one H100.", "HSE06 relaxation of the perfect supercell, and band edges in the primitive cell, in our DFT code (168 atoms): 20 s on one H200.", "HSE06 electron–phonon couplings with the band edges in our DFT code (168 atoms): 161 s on one H100.", "DD-r²SCAN in our DFT code: both charges' relaxations, the points of both curves, and the searches for lower electronic states (168 atoms): 309 s on one H100.", "DD-r²SCAN relaxation of the perfect supercell, and band edges in the primitive cell, in our DFT code (168 atoms): 27 s on one H200.", "HISS in our DFT code: both charges' relaxations, the points of both curves, and the searches for lower electronic states (168 atoms): 291 s on one H100.", "HISS relaxation of the perfect supercell, and band edges in the primitive cell, in our DFT code (168 atoms): 41 s on one H200.", "r²SCAN in our DFT code: both charges' relaxations, the points of both curves, and the searches for lower electronic states (168 atoms): 1,143 s on 32 vCPUs (AMD EPYC 9755).", "r²SCAN relaxation of the perfect supercell, and band edges in the primitive cell, in our DFT code (168 atoms): 18 s on 32 vCPUs (AMD EPYC)."]}